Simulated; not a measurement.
{"material": "amorphous SiO₂/largely crystalline HfO₂ with an oxide layer of 50% Ga and 50% Yb", "family": "dipole layers between amorphous silica and largely crystalline hafnia", "design": {"dopant": "Ga", "codopant": "Yb", "share": 50}, "added_cations_1e14_per_cm2": {"Ga": 3.63, "Yb": 3.63}, "method": "Learned potentials made this structure. NEP89 quenched the two films, and PET-MAD relaxed them, and then, with every mass set to 25 u, melted the middle of the stack at 5000 K, held it at 3200 K for 4.5 ps, cooled it to 1400 K in 9 ps and then to 100 K, and relaxed it. r²SCAN in VASP at 420 eV (PAW, Γ point, dipole correction) then relaxed it for up to 12 steps, towards 0.12 eV/Å. Atoms tagged 0 stayed where the potentials put them, and those tagged 2 moved as one body. A threshold shift is the vacuum step of a blank, which is the same stack with a layer of HfO₂, less this stack's. The learned potential is poor for open 4f shells, so it melted Lu in place of Yb, and only the DFT relaxation tells the two apart. There Yb is trivalent, with its 4f electrons held in the core, so their levels are left out of the gap. Our DFT code has no PAW file of Eu, Gd or Yb with 4f in the core, so VASP calculated these cells. The undoped ones are our DFT code's.", "check_against_measurements": "This method missed its check: for six elements, differences between mean shifts were 0.32 V off, where 0.25 was allowed and predicting no change gives 0.44. That supports a large change's direction, and not its size. The other quantities are unchecked. No measured shift was compared for Ga. No measured shift was compared for Yb.", "limits": "There is no silicon channel, gate metal or fixed charge, and the layer was put at the interface by hand. The potentials have no explicit long-range electrostatics. PET-MAD's energies favour large dipoles more than r²SCAN's do, so it probably exaggerates differences between layers. The slab's free faces can set its gap. The melt's height is fixed by an assumed volume for each oxide, which the added thickness mostly repeats.", "note": "This is one small glass. Its step scatters from glass to glass by 0.6 to 1.2 V, depending on the layer, so only the mean of many is a prediction. A state's shares are of its weight inside VASP's PAW spheres, and another division would give other shares.", "zero_of_the_shifts": "The blank only adds HfO₂ to HfO₂, which should shift nothing, yet its vacuum step lies 0.26 ± 0.05 V from that of the stack with no layer, for an unknown cause. So the zero of these shifts is unsure by about that much, and those from the blank were mostly more negative than the measured ones.", "threshold_shift_of_all_cells_V": {"mean": 0.029, "standard_error": 0.077, "cells": 128, "mean_from_the_stack_with_no_layer": 0.294}, "r2SCAN": {"vacuum_step_hafnia_less_silica_eV": -2.737, "slab_gap_eV": 3.221, "highest_filled_state_shares": {"O": 0.93, "Si": 0.01, "Hf": 0.01, "Yb": 0.05, "Ga": 0.01}, "lowest_empty_state_shares": {"O": 0.18, "Si": 0.0, "Hf": 0.82, "Yb": 0.0, "Ga": 0.0}, "threshold_shift_V": 1.062, "largest_force_left_eV_per_angstrom": 0.11, "dopants": {"Ga": {"effective_coordination_number": 4.17, "oxygen_bond_angstrom": 1.873, "share_of_its_oxygens_on_Si": 0.25, "share_of_its_oxygens_on_Hf": 0.69}, "Yb": {"effective_coordination_number": 5.0, "oxygen_bond_angstrom": 2.169, "share_of_its_oxygens_on_Si": 0.33, "share_of_its_oxygens_on_Hf": 0.67}}, "Si_O_Si_bridges": 43, "oxygens_on_one_Si": 10, "O_O_bonds": 0}, "structure_from_the_learned_potentials": {"cell_angstrom": [10.5, 10.5, 29.0], "elements": "O O O Si O O O Si Si Si O O O O Si O O O O O O O O O O Si Si O O O Si Si O Si O O Si O O O Si Si Si O Si O O Si O O O O O O O O Si O Si O O Si Si O Si O Si Si O Si O O O Hf O O Hf O O Hf O O O Hf O O Hf Hf Hf O O Hf Hf O O O Hf Hf O O O O O O O Hf O Hf Hf Hf O O O O O O O Hf O O Hf O O Hf O Hf O O O Hf Hf O Hf O O O O O O O O Hf Hf O O Yb Ga O Yb O Ga Ga Yb Yb Ga O O O O O O O O O", "tags": "10011101101011011000001010011010111000100000101001110010001011000011011122122111111212222111221121222212211112121222111122112111111121211222212111111111111111111111", "positions_angstrom": [[8.959, 10.168, 11.95], [8.244, 7.063, 5.324], [1.873, 1.411, 7.143], [2.128, 4.454, 10.806], [1.467, 4.3, 12.246], [2.227, 5.991, 10.258], [1.326, 9.439, 7.412], [7.744, 5.758, 11.377], [10.336, 2.89, 9.688], [7.905, 9.722, 8.619], [6.628, 6.505, 12.333], [9.821, 8.393, 6.602], [3.568, 5.886, 13.395], [0.941, 0.471, 15.315], [4.308, 3.884, 6.532], [10.045, 1.565, 13.451], [5.919, 3.103, 10.017], [9.495, 9.501, 8.949], [7.973, 9.884, 5.408], [5.726, 4.216, 5.809], [7.394, 2.097, 5.676], [3.8, 10.243, 7.637], [8.845, 0.141, 15.421], [7.485, 3.846, 7.725], [7.594, 5.905, 9.713], [7.238, 3.66, 6.112], [0.405, 1.994, 6.892], [10.093, 1.83, 10.869], [3.653, 3.93, 10.721], [1.698, 5.361, 7.879], [4.834, 9.933, 13.136], [2.68, 9.256, 8.26], [1.325, 3.471, 9.8], [2.395, 9.634, 11.421], [9.848, 2.572, 15.981], [7.784, 0.582, 7.738], [1.443, 4.853, 6.348], [3.001, 4.612, 5.838], [5.543, 3.014, 12.745], [8.394, 4.509, 5.334], [8.338, 4.94, 8.583], [3.43, 1.327, 7.532], [1.965, 6.646, 8.818], [0.536, 7.417, 8.875], [7.436, 10.496, 11.49], [4.382, 4.26, 8.136], [9.334, 4.133, 9.576], [0.031, 8.687, 8.004], [7.431, 8.528, 7.58], [2.4, 9.674, 9.809], [3.725, 10.368, 12.032], [1.08, 10.403, 11.983], [0.649, 3.451, 6.255], [0.347, 5.81, 5.545], [7.132, 9.819, 10.03], [4.195, 2.248, 6.445], [9.213, 5.822, 5.86], [9.158, 5.789, 7.487], [6.551, 2.978, 11.513], [9.852, 1.128, 6.012], [4.689, 8.257, 13.308], [10.185, 0.745, 12.05], [8.248, 0.815, 6.184], [3.086, 7.684, 8.199], [8.273, 8.459, 6.165], [10.147, 2.132, 8.287], [3.212, 7.471, 13.253], [4.439, 3.311, 9.464], [3.798, 1.894, 9.004], [9.987, 1.167, 15.027], [2.505, 8.082, 11.908], [7.35, 1.581, 11.438], [9.235, 1.097, 21.401], [5.312, 9.934, 22.101], [5.828, 6.113, 15.302], [4.038, 2.791, 23.299], [5.511, 6.254, 21.789], [6.204, 9.482, 20.169], [9.606, 7.951, 21.159], [8.085, 4.91, 19.579], [8.698, 9.518, 19.614], [9.029, 3.776, 18.242], [1.842, 1.598, 17.615], [2.931, 7.817, 23.045], [7.268, 7.462, 17.817], [1.143, 4.467, 21.606], [5.405, 2.721, 21.759], [7.865, 1.054, 22.937], [0.474, 6.463, 21.589], [4.641, 1.46, 16.908], [3.739, 2.794, 19.24], [0.175, 2.65, 18.064], [2.691, 4.47, 22.908], [3.492, 9.772, 23.494], [8.948, 3.859, 21.088], [7.289, 6.771, 20.646], [0.073, 2.665, 21.866], [5.36, 3.084, 17.739], [6.11, 8.202, 22.59], [6.96, 6.042, 23.286], [3.897, 4.374, 21.263], [6.426, 4.44, 21.382], [6.764, 4.861, 18.032], [8.825, 9.575, 22.899], [1.237, 8.412, 22.136], [9.505, 6.011, 13.886], [8.371, 4.513, 14.348], [3.299, 7.954, 19.195], [8.302, 4.054, 16.227], [8.086, 7.676, 22.46], [9.267, 1.121, 18.349], [9.234, 2.724, 23.418], [1.314, 4.503, 18.118], [1.56, 2.8, 23.471], [1.662, 6.225, 23.35], [1.215, 0.808, 21.93], [1.979, 6.439, 20.033], [7.358, 0.641, 19.295], [4.522, 0.22, 14.514], [4.608, 6.283, 19.457], [10.322, 9.904, 21.337], [3.965, 7.844, 21.387], [0.905, 10.059, 19.577], [3.096, 4.774, 19.298], [6.249, 0.111, 23.676], [5.572, 6.388, 17.278], [6.387, 3.37, 15.973], [3.07, 9.957, 16.555], [3.52, 9.899, 19.356], [2.545, 1.081, 19.436], [5.039, 9.914, 16.507], [9.386, 5.783, 16.548], [7.997, 4.368, 22.784], [10.094, 8.554, 17.204], [6.528, 0.993, 21.372], [9.742, 6.04, 19.548], [6.523, 2.483, 19.284], [6.759, 2.806, 23.267], [9.39, 6.1, 22.796], [3.915, 0.995, 21.423], [4.116, 6.082, 23.308], [0.295, 6.243, 17.87], [2.79, 1.19, 23.069], [0.885, 2.361, 19.928], [6.356, 9.971, 12.582], [1.474, 8.896, 15.997], [6.46, 7.384, 13.974], [2.304, 7.978, 14.444], [5.113, 4.253, 14.282], [1.927, 7.469, 17.689], [2.118, 4.721, 13.877], [7.314, 8.226, 19.44], [8.132, 8.833, 16.137], [2.868, 1.443, 15.596], [10.044, 9.938, 18.371], [6.763, 10.326, 17.622], [8.35, 7.548, 14.45], [4.608, 8.121, 17.594], [9.212, 6.18, 11.948], [0.785, 5.655, 14.641], [3.144, 3.453, 14.759], [6.178, 8.769, 15.328], [7.61, 4.168, 11.664], [4.173, 4.752, 17.5]]}, "structure_after_r2SCAN": {"cell_angstrom": [10.5, 10.5, 29.0], "elements": "O O O Si O O O Si Si Si O O O O Si O O O O O O O O O O Si Si O O O Si Si O Si O O Si O O O Si Si Si O Si O O Si O O O O O O O O Si O Si O O Si Si O Si O Si Si O Si O O O Hf O O Hf O O Hf O O O Hf O O Hf Hf Hf O O Hf Hf O O O Hf Hf O O O O O O O Hf O Hf Hf Hf O O O O O O O Hf O O Hf O O Hf O Hf O O O Hf Hf O Hf O O O O O O O O Hf Hf O O Yb Ga O Yb O Ga Ga Yb Yb Ga O O O O O O O O O", "tags": "10011101101011011000001010011010111000100000101001110010001011000011011122122111111212222111221121222212211112121222111122112111111121211222212111111111111111111111", "positions_angstrom": [[9.052, 10.155, 11.9], [8.244, 7.063, 5.324], [1.873, 1.411, 7.143], [2.151, 4.481, 10.826], [1.52, 4.376, 12.296], [2.246, 6.008, 10.263], [1.326, 9.439, 7.412], [7.794, 5.721, 11.371], [10.358, 2.905, 9.671], [7.905, 9.722, 8.619], [6.643, 6.423, 12.33], [9.821, 8.393, 6.602], [3.702, 5.931, 13.284], [1.05, 0.559, 15.226], [4.308, 3.884, 6.532], [10.076, 1.599, 13.383], [5.938, 3.109, 9.971], [9.495, 9.501, 8.949], [7.973, 9.884, 5.408], [5.726, 4.216, 5.809], [7.394, 2.097, 5.676], [3.8, 10.243, 7.637], [8.974, 0.186, 15.403], [7.485, 3.846, 7.725], [7.609, 5.901, 9.724], [7.238, 3.66, 6.112], [0.405, 1.994, 6.892], [10.175, 1.819, 10.832], [3.673, 3.936, 10.732], [1.698, 5.361, 7.879], [4.938, 9.996, 13.052], [2.68, 9.256, 8.26], [1.334, 3.512, 9.827], [2.468, 9.687, 11.387], [9.938, 2.649, 15.87], [7.784, 0.582, 7.738], [1.443, 4.853, 6.348], [3.001, 4.612, 5.838], [5.62, 2.864, 12.676], [8.394, 4.509, 5.334], [8.338, 4.94, 8.583], [3.43, 1.327, 7.532], [1.965, 6.646, 8.818], [0.536, 7.417, 8.875], [7.536, 10.499, 11.434], [4.382, 4.26, 8.136], [9.337, 4.133, 9.579], [0.031, 8.687, 8.004], [7.431, 8.528, 7.58], [2.397, 9.723, 9.79], [3.815, 10.424, 11.962], [1.17, 10.433, 12.01], [0.649, 3.451, 6.255], [0.347, 5.81, 5.545], [7.141, 9.766, 10.034], [4.195, 2.248, 6.445], [9.213, 5.822, 5.86], [9.158, 5.789, 7.487], [6.618, 2.923, 11.43], [9.852, 1.128, 6.012], [4.823, 8.315, 13.184], [10.26, 0.751, 12.008], [8.248, 0.815, 6.184], [3.086, 7.684, 8.199], [8.273, 8.459, 6.165], [10.147, 2.132, 8.287], [3.359, 7.514, 13.151], [4.441, 3.311, 9.459], [3.798, 1.894, 9.004], [10.082, 1.233, 14.956], [2.598, 8.13, 11.849], [7.48, 1.576, 11.276], [9.368, 1.223, 21.193], [5.445, 10.06, 21.894], [5.954, 6.142, 15.216], [4.171, 2.917, 23.091], [5.644, 6.381, 21.581], [6.338, 9.603, 20.007], [9.747, 8.076, 20.968], [8.242, 5.081, 19.364], [8.827, 9.639, 19.443], [9.172, 3.909, 18.081], [1.962, 1.737, 17.44], [3.064, 7.943, 22.838], [7.407, 7.495, 17.685], [1.276, 4.593, 21.398], [5.538, 2.847, 21.551], [7.998, 1.181, 22.729], [0.607, 6.59, 21.381], [4.736, 1.52, 16.815], [3.835, 2.918, 19.072], [0.312, 2.782, 17.89], [2.824, 4.596, 22.7], [3.625, 9.898, 23.286], [9.088, 4.019, 20.88], [7.435, 6.89, 20.464], [0.206, 2.792, 21.658], [5.427, 3.178, 17.571], [6.244, 8.329, 22.383], [7.093, 6.168, 23.078], [4.03, 4.5, 21.055], [6.559, 4.566, 21.174], [6.886, 4.921, 17.846], [8.958, 9.702, 22.691], [1.37, 8.538, 21.928], [9.611, 6.041, 13.896], [8.456, 4.54, 14.252], [3.427, 8.058, 19.046], [8.335, 4.106, 16.118], [8.219, 7.802, 22.252], [9.384, 1.254, 18.2], [9.367, 2.85, 23.21], [1.418, 4.621, 17.954], [1.693, 2.926, 23.263], [1.795, 6.352, 23.142], [1.348, 0.934, 21.722], [2.156, 6.551, 19.926], [7.493, 0.76, 19.113], [4.618, 0.262, 14.439], [4.759, 6.386, 19.303], [10.456, 10.031, 21.129], [4.098, 7.97, 21.179], [1.011, 10.197, 19.371], [3.202, 4.892, 19.125], [6.382, 0.238, 23.469], [5.681, 6.469, 17.152], [6.454, 3.406, 15.817], [3.171, 10.047, 16.464], [3.631, 10.001, 19.209], [2.67, 1.19, 19.234], [5.138, 9.985, 16.411], [9.395, 5.877, 16.34], [8.13, 4.494, 22.576], [10.204, 8.594, 17.049], [6.661, 1.119, 21.164], [9.903, 6.187, 19.29], [6.616, 2.561, 19.074], [6.892, 2.933, 23.059], [9.523, 6.226, 22.588], [4.048, 1.121, 21.215], [4.249, 6.209, 23.1], [0.395, 6.328, 17.577], [2.924, 1.317, 22.862], [1.017, 2.477, 19.746], [6.474, 10.055, 12.573], [1.602, 8.975, 15.868], [6.539, 7.429, 13.892], [2.518, 8.014, 14.394], [5.303, 4.323, 14.059], [2.048, 7.539, 17.555], [2.249, 4.826, 13.898], [7.444, 8.353, 19.257], [8.23, 8.862, 16.016], [3.005, 1.521, 15.456], [10.143, 10.051, 18.16], [6.902, 10.362, 17.483], [8.436, 7.603, 14.318], [4.744, 8.208, 17.482], [9.249, 6.155, 11.97], [0.919, 5.749, 14.733], [3.348, 3.544, 14.685], [6.257, 8.801, 15.259], [7.631, 4.139, 11.661], [4.282, 4.874, 17.364]]}, "run_times": ["melt and quench of 2 cells with the learned potential PET-MAD, 64 runs (164 atoms): 2,583 to 5,877 s each on 4 vCPUs (AMD EPYC, Intel Xeon).", "r²SCAN relaxation in VASP, 128 runs (164 atoms): 961 to 6,635 s each on 16 vCPUs (AMD EPYC, Intel Xeon).", "HSE06 single point in VASP, 4 runs (164 atoms): 1,147 to 1,885 s each on 16 vCPUs (AMD EPYC, Intel Xeon)."]}